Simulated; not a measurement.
{"formula": "Cu2CdGeTe2S2", "space_group": "C2", "property": "point defect", "of": {"defect": "S vacancy"}, "method": {"name": "r²SCAN supercell at one k-point, searched from several starting structures in PBEsol, corrected for its size, and set against HSE06's band edges", "program": "VASP 6.6.1, with our DFT code for the band edges and the permittivity, and pydefect 0.10.1 for the correction", "known_error": "Seven anion vacancies' levels were 0.6 eV from measured ones on average; formation energies were 0.5 eV off for Schottky and Frenkel pairs, nearly all in halides, and a like calculation of neutral oxygen vacancies was 0.8 eV off."}, "notes": ["The remaining notes are on the crystal's structure and ground state.", "r²SCAN puts Cu's and Ag's filled d levels too high, so such a compound's gap is typically 0.6 to 1.1 eV too narrow, and can close."], "caution": "Some of these results are doubtful; see the notes after them.", "structure": {"cell": {"a": 12.505, "b": 5.831, "c": 5.839, "beta": 116.08}, "sites": [["Cu", "4c", 0.2502, 0, 0.3031], ["Cd", "2a", 0, 0.479, 0], ["Ge", "2b", 0, 0.0397, 0.5], ["Te", "4c", 0.142, 0.7794, 0.8721], ["S", "4c", 0.1306, 0.2427, 0.3984]], "relaxed_in": "r²SCAN", "starting_structure": "a calculated one from the Open Quantum Materials Database"}, "values": {"host_band_gap_eV": 1.04, "stable_charges": [0], "further_charges_may_be_stable": true, "transition_levels": [], "formation_energy_with_fermi_level_at_valence_band_top_eV": {"0": 1.23}, "formation_energy_with_fermi_level_in_mid_gap_eV": 1.23, "growth_for_these_energies": {"favours_the_defect": "most", "chemical_potentials_from_elements_at_0_K_eV": {"S": -0.72}, "in_equilibrium_with": ["the phases into which the crystal would decompose, in its place", "elemental Ge", "solid GeTe from Alexandria", "solid Cu₅Ge₂S₇ (structure by analogy)", "solid Cu₅Ge₂Te₇ (structure by analogy)"]}, "opposite_growth": {"chemical_potentials_from_elements_at_0_K_eV": {"S": -0.6}, "in_equilibrium_with": ["the phases into which the crystal would decompose, in its place", "solid GeTe from Alexandria", "solid Cu₅Ge₂S₇ (structure by analogy)", "solid Cu₅Ge₂Te₇ (structure by analogy)", "solid Ge₄Te₉ (structure by analogy)"], "adds_to_formation_energy_eV": 0.11}}, "ground_state": {"method": "r²SCAN", "program": "our DFT code", "energy_above_hull_meV_per_atom": 41, "magnetic_order": "none"}, "notes_on_the_results": {"notes": ["Charges from +2 to 0 were calculated, in a supercell of 48 atoms whose images lie 10.8 Å apart. There, at one mean-value k-point, away from Γ, VASP relaxed six defect structures with PBEsol, and then, with r²SCAN, the best at each charge that the defect held. A relaxation stops, often at its first step in the second functional, once it is predicted to gain under 4 meV more in the first or 8 meV in the second, and that gain is counted. One that runs out of steps may have up to 50 meV left. The size correction (after Kumagai and Oba) uses a static permittivity of 12.1 to 13.6 by axis, from our DFT code's perturbation theory with r²SCAN. That functional gives this crystal a direct gap of only 0.41 eV, so the permittivity is a rough one, from a coarse k-mesh that avoids the points of high symmetry.", "Aligned by the mean electrostatic potential, HSE06's valence-band top lies 0.51 eV below r²SCAN's, and its conduction-band bottom 0.12 eV above r²SCAN's, whose gap is 0.41 eV with the supercell's settings. These values leave out spin–orbit coupling, which narrows the ground state's gap by 0.05 eV. Unless it is said below, a deep level stays put while those edges move, so its depth changes by that edge's shift.", "The defect is neutral at every Fermi level, with no level in the gap.", "At a charge of 0, its 2 nearest Cu (at first 2.29 Å away) move about 0.8 Å outwards, its nearest Ge (at first 2.30 Å away) moves about 0.35 Å inwards, and its nearest Cd (at first 2.58 Å away) moves about 0.4 Å inwards.", "These energies put the crystal 41 meV per atom above its competing phases of other formulas, so it is taken as level with them, which narrows the chemical potentials' range or fixes them.", "No run was made at a negative charge, since the search stops where PBEsol shows no level of the defect's own for more electrons, so such a state isn't ruled out."]}, "run_times": {"this_property": ["Our DFT code, r²SCAN single point (8 atoms, 48 k-points): 9 s on 4 vCPUs (AMD EPYC).", "Our DFT code, HSE06 single point with band energies (8 atoms, 75 k-points, bands at 1 k-point): 76 s on 16 vCPUs (AMD EPYC).", "Our DFT code, r²SCAN single point with band energies (8 atoms, 5×5×5 k-mesh, bands at 4 k-points): 16 s on 4 vCPUs (AMD EPYC).", "Our DFT code, r²SCAN DFPT permittivity and Born charges with their ground state (8 atoms, 48 k-points): 2.9 min on 16 vCPUs (AMD EPYC).", "Our DFT code, r²SCAN DFPT Γ-point phonons with their ground state (8 atoms, 48 k-points): 14 min on 16 vCPUs (AMD EPYC).", "pydefect, finite-size charge corrections, 3 runs: 2 to 3 s each on 4 vCPUs (AMD EPYC), summing to 8 s.", "Its runs, timed or not, include those on the perfect crystal, and any on an element, but not those behind its hull of competing phases."]}}